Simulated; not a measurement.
{"formula": "AgIrCl6", "space_group": "C2", "property": "Mössbauer parameters", "of": {"nucleus": "193Ir"}, "method": {"name": "r²SCAN+rVV10", "program": "dft", "known_error": "These runs use the DFT code's usual PAW data, as the ground state did."}, "notes": ["The hyperfine field rests on the calculated magnetic order, leaves out its orbital and dipolar parts, which can be as large, and isn't given as a value. It has hardly been tested at this nucleus, and may be several times off.", "Spin–orbit coupling is left out, which can move the gradients at and beside Ir. In our tests it moved some heavy elements' by next to nothing, and Bi's in Bi₂Se₃ by over half.", "The gradients are those of the magnetic state, whose order, uneven filling of the orbitals or slight distortion can give a site a gradient or an asymmetry that the structure's symmetry forbids.", "The gradient at Ir depends on how its open d shell is filled, which spin–orbit coupling, left out here, can change. In our tests on four salts of Fe with nearly degenerate d orbitals, the splittings were mostly 1.6 to 3 times too large.", "The remaining notes are on the crystal's structure and ground state.", "Without a U, the gap in r²SCAN+rVV10 of a compound with moments on an open d shell can be several times too narrow.", "With spin–orbit coupling a gap in r²SCAN+rVV10 is usually too narrow, so it needn't be nearer the real one than the gap without.", "The magnetic orders were compared without spin–orbit coupling, which is strong on Ir, and can change which is lowest.", "r²SCAN+rVV10 can choose the wrong magnetic order, or give one to a crystal that really has none."], "structure": {"cell": {"a": 6.274, "b": 10.861, "c": 5.925, "beta": 110.98}, "sites": [["Ag", "2a", 0, 0, 0], ["Ir", "2a", 0, 0.3326, 0], ["Cl", "4c", 0.2328, 0.1819, 0.2438], ["Cl", "4c", 0.2253, 0.3308, 0.7645], ["Cl", "4c", 0.229, 0.4848, 0.2421]], "relaxed_in": "r²SCAN+rVV10", "starting_structure": "a guess, made by putting other elements into another crystal's structure, and relaxing or resizing it with learned potentials"}, "values": {"sites": {"Ir": {"isomer_shift_mm_per_s": -1.0, "quadrupole_splitting_mm_per_s": 0.49, "Vzz_1e21_V_per_m2": 3.0, "asymmetry": 0.56, "Vzz_axis": "at 50° to its shortest bond (to Cl)", "contact_hyperfine_field_T": null}}}, "ground_state": {"method": "r²SCAN+rVV10", "program": "dft", "energy_above_hull_meV_per_atom": 0, "magnetic_order": "antiferromagnetic"}, "notes_on_the_results": {"notes": ["The parameters are for atoms at rest. Velocities are for the γ ray of 73 keV. The splitting has the sign of eQVzz, for the ground level's tabulated quadrupole moment Q of +751 mb (Stone, IAEA, INDC(NDS)-0833, 2021).", "At Ir the calculation gives a contact hyperfine field of size 22.3 T.", "By Löwdin's projections in the DFT code, Ir's d orbitals hold 7.42 electrons, and dxy + dx²−y² − (dxz + dyz)/2 − dz² is +0.02, with z along the axis of Vzz. These counts move charge from anions to cations, so they compare only between sites with like neighbours, and to about 0.03 electron. A positive imbalance makes Vzz more positive, but uneven p orbitals, which aren't counted, often outweigh it.", "The isomer shift is against Ir metal, from the density at the nucleus by a straight line that is fitted to the measured shifts of 7 sites. So few sites make the known error itself unsure, and five of them are complex ions, which we calculated in salts of our own choice."]}, "run_times": {"this_property": ["r²SCAN+rVV10 single point with electric field gradients (16 atoms, 320 k-points, spin-polarised): 57 s on 16 vCPUs (Intel Xeon).", "r²SCAN+rVV10 single point (16 atoms, 320 k-points, spin-polarised): 59 s on 16 vCPUs (AMD EPYC).", "Together these used 31 vCPU-minutes."]}}